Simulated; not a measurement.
{"formula": "Rb4OI2", "space_group": "I4/mmm", "property": "effective masses", "method": {"name": "r²SCAN+rVV10 without spin–orbit coupling or phonons, as the bare bands' conductivity masses, averaged over each edge's carriers at 300 K", "program": "The DFT code and BoltzTraP2 26.3.1"}, "notes": ["A carrier's mass is the harmonic mean over directions.", "The distance to the next band is the least at one k-point, among the states within 0.1 eV of the edge.", "Values are capped at 50 mₑ. A heavier mass is only rough, and the interpolation's noise can make it far too light.", "The remaining notes are on the crystal's structure and ground state.", "The gap in r²SCAN+rVV10 is typically 20 to 30% too narrow, by our tests."], "caution": "Some of these results are doubtful; see the notes after them.", "values": {"electron_mass_mₑ": 0.36, "electron_masses_by_direction_mₑ": {"in the ab plane": 0.35, "along c": 0.4}, "electron_density_of_states_mass_mₑ": 0.35, "effective_density_of_conduction_states_at_300_K_per_cm3": 5.3e+18, "conduction_bottom_at": "Γ", "distance_to_the_next_conduction_band_eV": 1.0, "hole_mass_mₑ": 1.6, "hole_masses_by_direction_mₑ": {"in the ab plane": 1.0, "along c": "over 50"}, "hole_density_of_states_mass_mₑ": 6.0, "effective_density_of_valence_states_at_300_K_per_cm3": 3.6e+20, "valence_top_at": "Γ", "distance_to_the_next_valence_band_eV": 0.0}, "structure": {"cell": {"a": 5.489, "c": 18.059}, "sites": [["Rb", "4c", 0, 0.5, 0], ["Rb", "4e", 0, 0, 0.1486], ["O", "2a", 0, 0, 0], ["I", "4e", 0, 0, 0.3548]], "relaxed_in": "r²SCAN+rVV10", "starting_structure": "a calculated one from the Materials Project"}, "ground_state": {"method": "r²SCAN+rVV10", "program": "dft", "energy_above_hull_meV_per_atom": 0, "magnetic_order": "none"}, "notes_on_the_results": {"notes": ["Holes, whose edge lies at Γ: 1.04 mₑ in the ab plane and 280 along c, with a harmonic mean of 1.55. Their density-of-states mass, with all bands and valleys, is 5.96 mₑ. Two bands meet at the edge, to within 5 meV.", "The gap of these bands, 1.20 eV, is well under HSE06's with spin–orbit coupling, 2.01, so their edges may be other states than the real ones, or have other shapes."], "on_the_method": {"known_error": "These bands' gap is far from HSE06's, which our tests don't cover, and a light band's mass can then be off by a factor of two or more."}}, "run_times": {"this_property": ["r²SCAN+rVV10 single point with band energies, 2 runs (7 atoms, 36 k-points): 11 s (bands at 1 k-point) and 14 s (bands at 30 k-points) on 4 vCPUs (Intel Xeon).", "r²SCAN+rVV10 single point with band energies, 5 runs (7 atoms, 36 k-points): from 5 s (bands at 247 k-points) to 14 s (bands at 320 k-points) on 16 vCPUs, summing to 36 s.", "BoltzTraP2, band interpolation and Boltzmann transport (7 atoms, 4 bands, 574 irreducible k-points): 14 s on 4 vCPUs (AMD EPYC).", "Together these used 12 vCPU-minutes."]}}